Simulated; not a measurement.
{"formula": "CaSO3", "space_group": "P2_1/m", "property": "Bader charges", "method": {"name": "r²SCAN, with Bader's analysis of the density", "program": "our DFT code", "known_error": "In our tests on over 100 crystals, our DFT code's and VASP's mean charges of an element differed by 0.01 e in the median, and by about 0.3 e at most, in perchlorates, where our DFT code's match a calculation with all the electrons."}, "notes": ["A Bader charge is not an oxidation state: in a salt it's usually smaller, and in an alloy it also counts how the atoms share the space.", "Our own script averages the atoms' charges, and gives any maximum of the density on a bond between two like atoms of a non-metal or metalloid to those atoms.", "The remaining notes are on the crystal's structure and ground state.", "The gap in r²SCAN is typically 20 to 30% too narrow, by our tests."], "structure": {"cell": {"a": 4.257, "b": 5.115, "c": 5.99, "beta": 105.99}, "sites": [["Ca", "2e", 0.1559, 0.25, 0.2827], ["S", "2e", 0.4247, 0.25, 0.8324], ["O", "2e", 0.7983, 0.25, 0.8818], ["O", "4f", 0.3139, 0.015, 0.6705]], "relaxed_in": "r²SCAN", "starting_structure": "a calculated one from the Open Quantum Materials Database"}, "values": {"mean_charges_e": {"Ca": 1.68, "S": 2.6, "O": -1.43}, "mean_basin_volumes_Å3": {"Ca": 12.0, "S": 9.3, "O": 13.8}}, "ground_state": {"method": "r²SCAN", "program": "our DFT code", "energy_above_hull_meV_per_atom": 101, "magnetic_order": "none"}, "notes_on_the_results": {"notes": ["The remaining notes are on the crystal's structure and ground state.", "Another structure of this formula, one built by analogy with a form of CaSeO₃, in space group P2_1/c, lies 17 meV per atom below the crystal."]}, "run_times": {"this_property": ["Our DFT code, r²SCAN single point with Bader charges (10 atoms, 324 k-points): 11 s on 4 vCPUs (AMD EPYC)."]}}